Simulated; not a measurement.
{"formula": "C11H9Cl2N3O4", "space_group": "P-1", "property": "spin–orbit splittings at the band edges", "method": {"name": "r²SCAN with spin–orbit coupling", "program": "dft", "known_error": "In our tests on 11 semiconductors with no atom heavier than tellurium, r²SCAN's split-off energies were typically 5% under the measured ones (in Carrier and Wei, arXiv:cond-mat/0403409), while its gaps are usually too narrow, and its spin splittings have had only one test against measurement (Sakano et al., arXiv:1205.3005)."}, "notes": ["The bands, and so the gap, were made self-consistent with spin–orbit coupling, with no atom moved.", "The crystal has an inversion, which with time reversal keeps every level twofold, so no band's spins are split.", "Coordinates of k are in the reciprocal axes of the conventional cell."], "caution": "The crystal's structure or ground state is in some doubt; see the notes after the results.", "structure": {"cell": {"a": 7.967, "b": 9.045, "c": 9.48, "alpha": 112.8, "beta": 96.4, "gamma": 97}, "sites": [["C", "2i", 0.0295, 0.2664, 0.4524], ["C", "2i", 0.0974, 0.8802, 0.6061], ["C", "2i", 0.175, 0.443, 0.9381], ["C", "2i", 0.1905, 0.4232, 0.0943], ["C", "2i", 0.2133, 0.9667, 0.0616], ["C", "2i", 0.2774, 0.9864, 0.3009], ["C", "2i", 0.294, 0.5658, 0.9286], ["C", "2i", 0.319, 0.5362, 0.2214], ["C", "2i", 0.3917, 0.1003, 0.2834], ["C", "2i", 0.426, 0.6664, 0.0515], ["C", "2i", 0.4339, 0.6486, 0.203], ["H", "2i", 0.0219, 0.6329, 0.4684], ["H", "2i", 0.0632, 0.2937, 0.3553], ["H", "2i", 0.0688, 0.8077, 0.1369], ["H", "2i", 0.1438, 0.2517, 0.5168], ["H", "2i", 0.1521, 0.9258, 0.9426], ["H", "2i", 0.2648, 0.9578, 0.3997], ["H", "2i", 0.374, 0.1756, 0.7161], ["H", "2i", 0.4091, 0.1538, 0.0814], ["H", "2i", 0.4966, 0.19, 0.3646], ["O", "2i", 0.057, 0.349, 0.8328], ["O", "2i", 0.0912, 0.3131, 0.1018], ["O", "2i", 0.4451, 0.2506, 0.683], ["O", "2i", 0.4608, 0.2258, 0.95], ["N", "2i", 0.1675, 0.9054, 0.1614], ["N", "2i", 0.1995, 0.9977, 0.6543], ["N", "2i", 0.349, 0.0853, 0.1338], ["Cl", "2i", 0.2791, 0.5991, 0.76], ["Cl", "2i", 0.3296, 0.524, 0.3988]], "relaxed_in": "r²SCAN+rVV10", "starting_structure": "a measured one from the Crystallography Open Database"}, "values": {"r²SCAN_gap_without_the_coupling_eV": 1.31, "r²SCAN_gap_with_the_coupling_eV": 1.31, "valence_top_at": "zone-boundary point k = (0.5, −0.5, 0.5)", "conduction_bottom_at": "zone-boundary point k = (0.5, 0, 0)", "valence_spin_splitting_meV": 0, "valence_spin_splitting_coefficient_α_eV_Å": 0, "conduction_spin_splitting_meV": 0, "conduction_spin_splitting_coefficient_α_eV_Å": 0}, "ground_state": {"method": "r²SCAN+rVV10", "program": "dft", "energy_above_hull_meV_per_atom": 314, "magnetic_order": "none"}, "notes_on_the_results": {"notes": ["Without the coupling, neither edge is a threefold level that lies clear of the other bands, so no split-off energy is given.", "The remaining notes are on the crystal's structure and ground state.", "Its volume ends 8% smaller than in the measured structure from which it began. The calculation leaves out thermal and zero-point expansion.", "In our tests on crystals of molecules, so narrow a gap in r²SCAN+rVV10 was typically 25 to 40% narrower than HSE06's, which may itself be too narrow."]}, "run_times": {"this_property": ["r²SCAN single point, 2 runs (58 atoms): 10 s (18 k-points) and 15 s (80 k-points) on 16 vCPUs (AMD EPYC).", "r²SCAN single point with band energies, 2 runs (58 atoms, 18 k-points): 42 s (bands at 78 k-points) and 46 s (bands at 59 k-points) on 16 vCPUs (Intel Xeon).", "r²SCAN+SOC single point with band energies (58 atoms, 18 k-points, with a search for the band edges over many further k-points): 20 s on 16 vCPUs (AMD EPYC).", "Together these used 35 vCPU-minutes."]}}